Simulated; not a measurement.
{"material": "amorphous Sn₄₁Zn₄₀Al₁₉ oxide", "family": "amorphous oxide semiconductors", "design": {"base": "Sn", "second": "Zn", "second_percent": 40, "third": "Al", "third_percent": 19, "fourth": null, "fourth_percent": 0}, "nominal_atomic_percent": {"Al": 7.58, "O": 60.08, "Sn": 16.37, "Zn": 15.97}, "method": "One cell of this glass, which learned potentials quenched from the melt and DFT then relaxed. One cell's values scatter about the glass's. Springs kept the hot anions from pairing. So fast a quench leaves more disorder than a real glass has, and the composition may really crystallise or unmix. VASP then calculated the cells in r²SCAN+rVV10 at one k-point, without spin. A cell counts as relaxed if no force is over 0.15 eV/Å. A learned potential proposes how the ions follow a strain or a field, and directions in which it slides are pinned. That can leave one cell's modulus a fifth too high. The moduli are Voigt's averages, an upper bound. Neighbours are counted within 1.32 times the cation's usual distance to its three nearest anions, and their means are over the cations. The mean bond length averages each kind of bond's median. The formation energy is from the elements' crystals and molecules, whose runs had their own cutoff and k-meshes, with no correction. The electrons' responses are plain r²SCAN's. The spectrum is of independent electrons on a finer mesh, with the empty bands raised by HSE06's shift. Tauc's line is fitted where α is 30,000 to 200,000 per cm, and no gap is given where it ends well below the cells' lowest transitions. The index is at 633 nm, from ε∞ in a finite field, with that spectrum's dispersion.", "check_against_measurements": {"summary": "Against measurements on dense films and bulk glasses of oxides and oxynitrides, this method's mean error, and its root-mean-square error in a change, were: density 1% low and 5% (45 cases); Young's modulus 18% low and 21% (29 cases); index 1% high and 3% (34 cases); dielectric constant κ 3% low and 37% (76 cases); Tauc gap 13% low and 23% (31 cases, and 1 with no value). Over amorphous materials of all sorts, they were 1% high and 2% for 50 bond lengths, and 1% high and 13% for 53 coordination numbers. No formation energy or thermal conductivity was compared.", "properties": {"density": {"bar": "met", "least_change_taken_as_resolved": "12%"}, "Young's modulus": {"bar": "missed, with an error in a change of 21% (23% among films), against a bar of 11% and 64% for predicting no change", "least_change_taken_as_resolved": "26%"}, "refractive index": {"bar": "missed, with an error in a change of 4.1% among films, against a bar of 3.5% and 19% for predicting no change", "least_change_taken_as_resolved": "7%"}, "dielectric constant κ": {"bar": "missed, with an error in a change of 37% (45% among films), against a bar of 15% and 90% for predicting no change", "least_change_taken_as_resolved": "57%"}, "mean bond length": {"bar": "missed, with an error in a change of 2.7% among films, against a bar of 2% and 22% for predicting no change", "least_change_taken_as_resolved": "4%"}, "mean coordination number": {"bar": "missed, with an error in a change of 13% (15% among films), against a bar of 10% and 69% for predicting no change", "least_change_taken_as_resolved": "17%"}}}, "atoms_in_the_cell": {"Al": 8, "O": 60, "Sn": 16, "Zn": 16}, "density_g_per_cm3": 5.812, "youngs_modulus_gpa": 129.333, "mean_coordination": 5.05, "mean_bond_length_angstrom": 1.998, "formation_energy_ev_per_atom": -1.975, "bulk_modulus_gpa": 114.155, "shear_modulus_gpa": 49.32, "failures": [], "structure_from_the_learned_potential": {"cubic_cell_side_angstrom": 10.578, "positions_angstrom": {"Al": [[2.79, 2.445, 3.579], [5.338, 1.097, 6.95], [8.605, 5.046, 1.745], [7.478, 1.16, 5.457], [6.444, 5.87, 3.655], [6.293, 9.124, 8.924], [2.804, 5.756, 9.724], [5.268, 6.411, 8.03]], "O": [[4.585, 2.821, 7.179], [3.706, 9.194, 2.748], [6.816, 9.872, 10.569], [6.234, 10.55, 5.793], [7.744, 6.791, 2.558], [9.394, 6.965, 7.68], [2.153, 3.682, 2.423], [2.372, 4.187, 10.239], [4.386, 5.571, 6.723], [9.885, 1.795, 8.699], [4.33, 1.687, 3.398], [1.431, 9.054, 1.171], [2.549, 6.154, 3.341], [7.19, 7.567, 9.83], [5.244, 4.356, 4.236], [9.079, 0.645, 5.885], [5.632, 8.075, 7.625], [7.456, 2.072, 3.96], [6.747, 2.748, 9.714], [2.424, 9.271, 8.373], [9.249, 3.375, 1.281], [5.407, 0.163, 8.483], [1.283, 9.943, 4.737], [2.457, 3.42, 4.998], [4.657, 3.684, 1.187], [1.297, 1.583, 0.561], [2.583, 1.575, 8.794], [6.749, 5.366, 7.947], [1.621, 4.038, 7.525], [7.662, 5.205, 0.238], [4.572, 5.766, 9.533], [9.406, 0.032, 3.268], [2.074, 6.561, 8.342], [8.988, 0.942, 0.423], [10.33, 5.541, 2.262], [6.395, 1.411, 1.722], [6.66, 9.235, 2.645], [7.37, 5.339, 5.177], [9.12, 8.567, 1.208], [4.091, 0.774, 0.413], [2.343, 6.633, 0.642], [0.433, 8.738, 6.725], [10.576, 9.593, 9.358], [5.113, 6.532, 2.229], [7.295, 4.403, 2.76], [6.789, 2.366, 6.532], [1.507, 1.292, 3.22], [2.869, 7.916, 5.514], [7.976, 9.597, 8.291], [0.852, 1.656, 6.425], [4.808, 8.485, 10.436], [10.306, 3.074, 3.83], [9.277, 4.093, 6.128], [3.586, 0.646, 6.311], [10.512, 7.973, 3.301], [10.264, 6.843, 10.1], [9.414, 4.3, 8.959], [0.688, 5.893, 5.428], [8.341, 8.276, 5.246], [5.678, 7.247, 4.64]], "Sn": [[8.69, 2.733, 10.058], [6.347, 7.895, 1.114], [0.036, 1.025, 4.636], [2.361, 9.644, 6.425], [3.933, 7.508, 3.82], [0.354, 7.359, 1.382], [3.026, 2.45, 0.114], [10.37, 3.253, 7.446], [5.891, 4.224, 6.273], [2.674, 2.463, 6.879], [1.06, 4.751, 3.828], [8.397, 6.052, 9.151], [8.591, 8.663, 3.247], [0.591, 7.855, 8.535], [8.775, 9.722, 10.17], [5.808, 2.968, 2.837]], "Zn": [[0.786, 7.804, 4.97], [3.651, 10.399, 9.286], [5.092, 0.035, 2.44], [8.976, 6.088, 6.021], [2.405, 5.676, 6.591], [1.793, 10.005, 2.772], [8.475, 3.697, 4.421], [5.995, 1.092, 10.359], [6.401, 8.58, 5.862], [8.226, 1.122, 2.228], [5.855, 4.422, 10.26], [9.091, 9.412, 6.741], [0.823, 0.764, 9.456], [3.181, 8.463, 0.735], [0.354, 2.589, 1.845], [3.411, 5.225, 1.74]]}}, "structure_relaxed_by_dft": {"cubic_cell_side_angstrom": 10.56, "positions_angstrom": {"Al": [[2.792, 2.445, 3.574], [5.334, 1.097, 6.943], [8.583, 5.044, 1.745], [7.466, 1.154, 5.444], [6.426, 5.859, 3.647], [6.277, 9.104, 8.917], [2.775, 5.731, 9.702], [5.246, 6.4, 8.02]], "O": [[4.585, 2.82, 7.182], [3.697, 9.171, 2.732], [6.807, 9.853, 10.558], [6.228, 10.524, 5.787], [7.729, 6.776, 2.552], [9.379, 6.96, 7.663], [2.15, 3.679, 2.418], [2.343, 4.163, 10.218], [4.38, 5.561, 6.707], [9.867, 1.787, 8.676], [4.329, 1.681, 3.396], [1.422, 9.041, 1.155], [2.524, 6.16, 3.331], [7.165, 7.549, 9.81], [5.23, 4.351, 4.229], [9.065, 0.638, 5.87], [5.62, 8.06, 7.616], [7.442, 2.069, 3.951], [6.739, 2.747, 9.677], [2.429, 9.243, 8.364], [9.224, 3.369, 1.283], [5.402, 0.16, 8.472], [1.289, 9.928, 4.723], [2.46, 3.42, 4.993], [4.643, 3.675, 1.179], [1.304, 1.567, 0.567], [2.589, 1.571, 8.779], [6.727, 5.356, 7.943], [1.619, 4.042, 7.511], [7.644, 5.198, 0.236], [4.543, 5.753, 9.516], [9.389, 0.024, 3.266], [2.06, 6.547, 8.324], [8.986, 0.941, 0.424], [10.298, 5.527, 2.269], [6.394, 1.423, 1.702], [6.646, 9.222, 2.643], [7.352, 5.339, 5.168], [9.1, 8.542, 1.204], [4.091, 0.764, 0.425], [2.325, 6.61, 0.643], [0.437, 8.729, 6.713], [0.002, 9.572, 9.342], [5.104, 6.511, 2.225], [7.275, 4.397, 2.754], [6.777, 2.356, 6.518], [1.51, 1.298, 3.217], [2.87, 7.901, 5.52], [7.963, 9.574, 8.281], [0.859, 1.645, 6.416], [4.797, 8.483, 10.403], [10.287, 3.071, 3.831], [9.243, 4.091, 6.132], [3.591, 0.65, 6.291], [10.497, 7.954, 3.29], [10.241, 6.824, 10.084], [9.403, 4.297, 8.947], [0.665, 5.884, 5.42], [8.34, 8.236, 5.236], [5.667, 7.237, 4.631]], "Sn": [[8.679, 2.727, 10.039], [6.335, 7.876, 1.113], [0.04, 1.023, 4.625], [2.353, 9.639, 6.42], [3.918, 7.5, 3.819], [0.357, 7.34, 1.379], [3.024, 2.437, 0.111], [10.354, 3.254, 7.436], [5.892, 4.221, 6.267], [2.675, 2.466, 6.87], [1.052, 4.744, 3.824], [8.381, 6.045, 9.13], [8.578, 8.648, 3.239], [0.584, 7.841, 8.519], [8.765, 9.707, 10.159], [5.8, 2.964, 2.827]], "Zn": [[0.788, 7.798, 4.956], [3.651, 10.348, 9.302], [5.083, 0.039, 2.416], [8.972, 6.109, 5.981], [2.407, 5.686, 6.565], [1.793, 10.003, 2.746], [8.462, 3.696, 4.415], [5.991, 1.089, 10.326], [6.394, 8.557, 5.858], [8.214, 1.126, 2.23], [5.838, 4.417, 10.235], [9.077, 9.393, 6.733], [0.832, 0.752, 9.438], [3.173, 8.437, 0.733], [0.352, 2.586, 1.836], [3.411, 5.215, 1.744]]}}, "run_times": ["melt and quench on the learned potential PET-MAD-S 1.6 (with VASP's single points, to correct its pressure), 6 runs (98 to 103 atoms): 2,723 to 7,362 s each on 16 vCPUs (AMD EPYC).", "r²SCAN+rVV10 relaxation in VASP, 6 runs (98 to 103 atoms): 529 to 1,948 s each on 16 vCPUs (AMD EPYC, Intel Xeon).", "r²SCAN response to a field in VASP, 4 runs (98 to 103 atoms): 2,124 to 3,257 s each on 16 vCPUs (AMD EPYC, Intel Xeon).", "r²SCAN+rVV10 force constants in VASP, 4 runs (98 to 103 atoms): 1,442 to 1,798 s each on 16 vCPUs (AMD EPYC, Intel Xeon).", "r²SCAN+rVV10 elastic constants in VASP, 6 runs (98 to 103 atoms): 1,881 to 4,182 s each on 16 vCPUs (AMD EPYC, Intel Xeon).", "HSE06 levels in VASP, 4 runs (98 to 103 atoms): 178 to 621 s each on 16 vCPUs (AMD EPYC, Intel Xeon).", "r²SCAN optical spectrum in VASP, 4 runs (98 to 103 atoms): 1,032 to 2,196 s each on 16 vCPUs (AMD EPYC, Intel Xeon)."]}